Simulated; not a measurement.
{"formula": "Zr2VTe6", "space_group": "C2/m", "property": "magnetic ground state among collinear orders", "method": {"name": "r²SCAN+rVV10", "program": "dft", "known_error": "On metals of V to Ni other than oxides and halides in our tests, it told rightly whether a magnet has a net moment or is an antiferromagnet in 82 of 96, made strong magnets' net moments 14% too large on average, and gave moments to 13 of 22 that have no magnetic order. Its competing phases and elements may have used any of our builds. Put on one zero, their energies agreed within 0.13 meV per atom in nine of ten, but about one magnetic run in fifty ended in another state."}, "notes": ["The moments are spins alone, and a site's is that within a sphere whose radius is about 0.4 of its atom's shortest bond.", "A label such as Te1 counts that element's sites, in the structure's order.", "The values with spin–orbit coupling rest on a further run, with no atom moved and the spins started along c. All the others leave it out.", "Plain r²SCAN's moments in the antiferromagnetic metals that we tested were about right where the measured ones are large, but 1 to 2 μB too high where those are about 2 μB or less. Plain r²SCAN also gives moments, small or large, to many metals that have no magnetic order."], "caution": "Some of these results are doubtful; see the notes after them.", "values": {"magnetic_order": "antiferromagnetic", "kind_of_order_is_decided_in_this_method": false, "net_moment_μB_per_formula_unit": 0.0, "site_moments_μB": {"V": [1.86, -1.86], "Te1": [0.05, -0.05], "Te3": [0.09, -0.09]}, "with_spin_orbit": {"sizes_of_spin_moments_μB": {"V": 1.87}}, "without_it_on_the_same_k_points": {"sizes_of_spin_moments_μB": {"V": 1.84}}, "list_of_orders": [{"order": "parallel spins", "energy_meV_per_magnetic_atom": 0}, {"order": "spins opposed in none of the V–V pairs at 3.88 Å, all at 7.75 Å and all at 9.54 Å", "energy_meV_per_magnetic_atom": 5.1}, {"order": "the ground state's order (spins opposed in none of the V–V pairs at 3.88 Å, none at 7.75 Å and all at 9.54 Å)", "energy_meV_per_magnetic_atom": 6.7}, {"order": "spins opposed in none of the V–V pairs at 3.88 Å, half at 7.75 Å and none at 9.54 Å", "energy_meV_per_magnetic_atom": 8.6}, {"order": "spins opposed in all of the V–V pairs at 3.88 Å, half at 7.75 Å and all at 9.54 Å", "energy_meV_per_magnetic_atom": 19.1}]}, "structure": {"cell": {"a": 14.915, "b": 3.944, "c": 9.45, "beta": 108.39}, "sites": [["Zr", "4i", 0.3365, 0, 0.6741], ["V", "2a", 0, 0, 0], ["Te", "4i", 0.0189, 0, 0.3019], ["Te", "4i", 0.3105, 0, 0.3541], ["Te", "4i", 0.366, 0, 0.9848]], "relaxed_in": "r²SCAN+rVV10", "starting_structure": "a calculated one from the Alexandria database"}, "ground_state": {"method": "r²SCAN+rVV10", "program": "dft", "energy_above_hull_meV_per_atom": 57}, "notes_on_the_results": {"notes": ["By their coarse meshes of k-points, the list's energies can be several meV off.", "The magnetic order is undecided, since the lowest states are too close to rank with confidence. One of them has a net moment of 1.6 μB per formula unit, and the values are for another. Spins are parallel out to 7.89 Å, and opposed in all of the V–V pairs at 9.45 Å and in none at 9.52 Å. The spins form alternating (001) layers, 9.0 Å apart.", "This is the lowest state found from eight collinear starts. The list's distances and energies, per V, are from rougher runs with fewer k-points, on the structure relaxed from parallel spins. With the two compared states relaxed and with the full k-points, this state lies 1.5 meV per V below parallel spins. The list leaves out further states, from +14.2 up."]}}